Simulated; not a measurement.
{"material": "amorphous As₃₁Se₅₂Te₁₇", "nominal_atomic_percent": {"As": 31.0, "Se": 52.0, "Te": 17.0}, "how_its_cells_were_made": "A learned potential (a NEP) cooled 6 melts of about 100 atoms (starting temperature 1200 K) at 0.7 K/ps, under 0.3 GPa, and another, PET-MAD, annealed them. VASP, in r²SCAN+rVV10 without spin, then relaxed each glass's atoms and volume at 0 K. The melts were cooled under a load, which was chosen to bring six trial glasses near their measured densities. So fast a quench leaves more disorder than a real glass has, and the composition may really crystallise or unmix.", "cell": "Number 5 of 5. One cell's values scatter about the glass's.", "atoms_in_the_cell": {"As": 32, "Se": 53, "Te": 17}, "structure": {"method": "A learned potential's quench, last relaxed in r²SCAN+rVV10 by our DFT code.", "cubic_cell_side_angstrom": 14.53, "positions_angstrom": {"As": [[7.03, 6.52, 3.34], [10.55, 6.19, 3.1], [6.39, 11.08, 7.81], [14.04, 5.36, 4.62], [5.44, 2.19, 13.79], [3.81, 8.88, 6.83], [14.37, 8.08, 3.14], [12.41, 1.34, 12.17], [1.72, 5.91, 10.2], [9.4, 1.08, 5.56], [2.13, 4.71, 7.23], [3.96, 1.66, 6.5], [5.14, 13.21, 0.1], [10.5, 10.67, 7.5], [3.29, 10.16, 14.03], [9.81, 13.05, 12.1], [8.49, 13.91, 0.84], [3.59, 1.02, 10.11], [8.46, 5.74, 8.38], [3.48, 6.75, 3.32], [1.91, 2.5, 12.89], [12.98, 10.4, 10.16], [2.49, 11.56, 4.25], [9.29, 8.47, 10.63], [13.24, 4.89, 1.32], [0.36, 12.33, 12.41], [5.73, 13.47, 5.09], [12.36, 2.57, 4.07], [8.97, 5.42, 12.04], [3.76, 3.42, 2.2], [11.95, 14.53, 1.13], [14.17, 10.55, 6.76]], "Se": [[13.49, 10.31, 3.19], [9.23, 12.58, 9.78], [9.21, 4.74, 4.52], [4.23, 11.37, 1.37], [7.06, 12.0, 13.75], [5.29, 9.55, 12.8], [3.45, 13.79, 4.28], [3.55, 6.17, 8.56], [7.72, 2.56, 13.26], [1.3, 6.47, 5.77], [2.74, 11.77, 12.29], [1.16, 12.31, 6.12], [4.57, 10.48, 5.14], [7.34, 11.14, 10.07], [5.93, 1.37, 5.11], [8.04, 7.58, 12.59], [5.51, 4.14, 0.67], [11.74, 8.9, 8.62], [10.08, 9.74, 5.23], [3.54, 3.84, 5.49], [2.24, 7.82, 11.56], [4.84, 2.45, 8.6], [8.88, 13.2, 5.86], [12.38, 12.14, 7.13], [10.82, 2.7, 10.93], [10.84, 4.66, 1.28], [6.34, 0.04, 1.78], [0.24, 14.05, 14.04], [5.8, 7.71, 5.94], [8.95, 1.89, 7.76], [10.92, 1.49, 14.05], [2.88, 13.67, 8.72], [13.54, 7.28, 1.01], [14.42, 7.02, 9.12], [7.9, 8.05, 8.7], [10.65, 6.45, 10.63], [13.55, 8.78, 11.79], [1.2, 4.76, 13.21], [2.24, 5.25, 1.89], [5.33, 7.34, 1.82], [7.54, 4.18, 2.87], [11.97, 13.66, 11.24], [2.13, 8.68, 2.69], [7.45, 4.65, 10.29], [8.84, 7.55, 2.1], [14.49, 3.05, 5.12], [0.59, 10.46, 8.99], [4.49, 10.04, 8.83], [10.3, 10.67, 12.58], [5.77, 13.42, 7.56], [11.83, 0.8, 5.67], [13.54, 1.33, 2.4], [9.98, 0.4, 2.57]], "Te": [[0.16, 2.12, 9.51], [12.0, 5.97, 6.29], [8.37, 11.41, 1.61], [14.08, 10.28, 14.06], [13.03, 4.87, 8.54], [10.31, 12.02, 4.05], [4.65, 7.13, 12.22], [7.81, 1.05, 11.11], [6.29, 5.37, 6.86], [4.14, 3.54, 11.88], [13.22, 4.57, 13.25], [0.18, 12.21, 1.7], [11.26, 10.87, 0.36], [0.43, 13.94, 9.49], [2.51, 1.57, 0.79], [11.53, 1.91, 8.52], [5.53, 14.12, 11.3]]}}, "density": {"method": "The volume that VASP's r²SCAN+rVV10 gave after the learned potential's quench.", "known_error": "It was about 4% under the measured density in 32 chalcogenide glasses and films.", "g_per_cm3": 4.74}, "thermal_conductivity": {"method": "Calculated by the harmonic theory of Allen and Feldman, in r²SCAN+rVV10 without spin, by our plane-wave PAW DFT code. That relaxed the cell's atoms again at its volume, to 0.003 eV/Å, and found its force constants by perturbation theory, at 300 eV and Γ. They were interpolated to 4×4×4 wavevectors. The long-ranged forces of the Born charges are left out in this cell, where the filled and empty levels at that k-point, which may be a defect's, lie within 0.5 eV, and the levels there are smeared by 0.05 eV. A mode's diffusivity sums its couplings to the others by the heat flux, and we gave that sum's delta function a Gaussian's standard deviation of 0.34 meV, which is four spacings of the lower half of the modes. The modes have Bose–Einstein statistics, and the structure is frozen at every temperature. Anharmonicity, the long free paths of sound waves, any electrons' heat and a film's interfaces are left out.", "known_error": "It usually reads low, and it failed its check on changes. For about 35 chalcogenide glasses and films at room temperature, it gave a median of about 0.75 of the measured value, and 0.6 to 1.15 for eight in ten. Most bulk selenides read about 0.7, as did Ge₂Sb₂Te₅, the best-measured film, while one laboratory's films and two Te-rich glasses mostly read high. It followed the changes among bulk Ge–Ga–Se glasses, but among like tellurides it did worse than assuming none. Other temperatures are unchecked, and many such glasses soften or crystallise below 600 K.", "cautions": ["Some of these results are doubtful; see the notes after them."], "at_300_k_w_per_m_k": 0.148, "along_x_y_and_z_at_300_k_w_per_m_k": [0.163, 0.14, 0.141], "by_temperature_w_per_m_k": {"100 K": 0.135, "150 K": 0.142, "200 K": 0.145, "250 K": 0.147, "300 K": 0.148, "400 K": 0.149, "500 K": 0.149, "600 K": 0.15}, "notes_on_the_results": {"cautions": ["In this cell, some interpolated modes away from Γ are imaginary, and are left out."]}}, "notes_on_the_results": {"remarks": ["One melt gave no relaxation. The relaxation stalled."]}, "run_times": ["r²SCAN+rVV10 relaxation, perturbation theory and Allen–Feldman sums in our DFT code (102 atoms): 1,213 s on 16 vCPUs (AMD EPYC)."]}